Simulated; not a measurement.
{"formula": "GdScSb", "space_group": "P4/nmm", "property": "magnetic moments under pressure", "method": {"name": "r²SCAN+rVV10, from cells of slightly less and more volume with the shape and atoms relaxed, at 0 K", "program": "dft", "known_error": "In our tests of r²SCAN on three strongly magnetic metals, the net moment's fall with pressure was within 12% of the measured one in two of them, but three times too small in YFe₂, and in 29 crystals whose d ln m/d ln V was 1 or more, another meta-GGA found no magnetic order in half, and typically differed by a factor of two in the rest."}, "notes": ["The values leave out spin–orbit coupling.", "The remaining notes are on the crystal's structure and ground state.", "r²SCAN+rVV10 can give a metal moments that are too large, or that the real one lacks, and can choose the wrong order."], "caution": "The crystal's structure or ground state is in some doubt; see the notes after the results.", "values": {"log_moment_slope_with_log_volume": 0.12, "hydrostatic_bulk_modulus_GPa": 72.4}, "structure": {"origin_choice": 2, "cell": {"a": 4.328, "c": 8.3}, "sites": [["Gd", "2c", 0.25, 0.25, 0.3543], ["Sc", "2a", 0.75, 0.25, 0], ["Sb", "2c", 0.25, 0.25, 0.7441]], "relaxed_in": "r²SCAN+rVV10", "starting_structure": "a calculated one from the Open Quantum Materials Database"}, "ground_state": {"method": "r²SCAN+rVV10", "program": "dft", "energy_above_hull_meV_per_atom": 0, "magnetic_order": "ferrimagnetic"}, "notes_on_the_results": {"notes": ["With 2% less and more volume (steps of 0.02 in ln V), and the shape and atoms relaxed, in the same magnetic order, the pressure changes by +1.51 and −1.39 GPa, which is a bulk modulus of 72.4 GPa. Each 1% of volume changes a by 0.34% and c by 0.31%.", "The integral of the spin density's size, which is 2.81 μB per atom, changes by −0.23% when squeezed and by +0.24% when stretched, so d ln m/d ln V is 0.12. The net moment changes by −0.010 and +0.010 μB per formula unit.", "The remaining notes are on the crystal's structure and ground state.", "Learned potentials relaxed some other structures of this formula and put them higher, and DFT didn't calculate them, so one may still be lower."]}, "run_times": {"this_property": ["r²SCAN+rVV10 relaxation in a fixed cell, 5 runs (12 atoms, 288 k-points, spin-polarised): from 25 s (1 step) to 47 s (3 steps) on 16 vCPUs (AMD EPYC), summing to 3.2 min."]}}